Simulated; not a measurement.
{"formula": "ZnGa12Al7", "space_group": "R-3", "property": "electric field gradients and quadrupole couplings", "method": {"name": "r²SCAN", "program": "dft", "known_error": "In our tests on 74 crystals, 83 quadrupole couplings of various elements lay typically 10% from the measured ones, and within 25% four times in five, though small ones can be far off."}, "notes": ["The gradients are for atoms at rest. Vzz is the tensor's principal value of largest size. A coupling is the size of eQVzz/h, for the isotope's tabulated quadrupole moment Q (Stone, IAEA, INDC(NDS)-0833, 2021). A site's number counts its element's sites in the structure's order."], "caution": "Some of these results are doubtful; see the notes after them.", "values": {"sites": {"Zn": {"Vzz_1e21_V_per_m2": -2.58, "asymmetry": 0.0, "isotope": "67Zn", "quadrupole_coupling_size_MHz": 7.62, "highest_NQR_line_MHz": 2.29}, "Ga1": {"Vzz_1e21_V_per_m2": -3.74, "asymmetry": 0.39, "isotope": "69Ga", "quadrupole_coupling_size_MHz": 15.5, "highest_NQR_line_MHz": 7.93}, "Ga2": {"Vzz_1e21_V_per_m2": 2.95, "asymmetry": 0.94, "isotope": "69Ga", "quadrupole_coupling_size_MHz": 12.2, "highest_NQR_line_MHz": 6.94}, "Al1": {"Vzz_1e21_V_per_m2": -0.44, "asymmetry": 0.0, "Vzz_axis": "along c", "isotope": "27Al", "quadrupole_coupling_size_MHz": 1.56, "highest_NQR_line_MHz": 0.469}, "Al2": {"Vzz_1e21_V_per_m2": 0.98, "asymmetry": 0.92, "Vzz_axis": "at 58° to its shortest bond (to Ga)", "isotope": "27Al", "quadrupole_coupling_size_MHz": 3.47, "highest_NQR_line_MHz": 0.929}}}, "structure": {"cell": {"a": 11.601, "c": 9.145}, "sites": [["Zn", "3a", 0, 0, 0], ["Ga", "18f", 0.0438, 0.2538, 0.4246], ["Ga", "18f", 0.0561, 0.5491, 0.6544], ["Al", "3b", 0, 0, 0.5], ["Al", "18f", -0.0043, 0.8575, 0.2479]], "relaxed_in": "r²SCAN", "starting_structure": "a calculated one from the Alexandria database"}, "ground_state": {"method": "r²SCAN", "program": "dft", "energy_above_hull_meV_per_atom": 123, "magnetic_order": "none"}, "notes_on_the_results": {"notes": ["At Al1, a coarser mesh of k-points changes the gradient by 7%.", "By Löwdin's projections, Al1's p orbital along the axis of Vzz holds 0.65 electrons, and the two across it 0.64 each on average; Al2's p orbital along the axis of Vzz holds 0.64 electrons, and the two across it 0.69 each on average. These counts move charge from anions to cations, so they compare only between sites with like neighbours, and to about 0.03 electron. In our tests an imbalance of under 0.2 electron followed the gradient poorly.", "At Zn, Ga1 and Ga2, a coarser mesh of k-points may change the gradient by up to a quarter, or by 0.04 × 10²¹ V/m² where it is small.", "Where the asymmetry is near 1, Vzz's sign and axis say little."]}, "run_times": {"this_property": ["r²SCAN single point with electric field gradients, 2 runs (20 atoms): 12 s (7×7×7 k-mesh) and 16 s (686 k-points) on 16 vCPUs (AMD EPYC).", "r²SCAN single point (20 atoms, 275 k-points): 23 s on 16 vCPUs (Intel Xeon).", "Together these used 14 vCPU-minutes."]}}